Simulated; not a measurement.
{"step": "MoO2Cl2* → MoOCl2* + O*", "covered_by": "NH*, 14 in the cell, or 12.6 a nm²", "face": "Mo(321)", "about": "Part of a network of reactions for the thermal atomic layer deposition of Mo on itself. The slab was cut from the crystal at rev-vdW-DF2's lattice (a = 3.149 Å), and is 8.2 Å thick, with its lowest 45% of atoms held. It has narrow (110) terraces, between close-packed steps. In rev-vdW-DF2's tests of this slab with Cl, CO and an adatom, a finer k-mesh than the energies' moved an energy of adsorption by up to 0.02 eV (0.9%), a wider cell (where the site was the same) by 0.010 eV (0.5%), and more held layers by 0.007 eV (0.4%), where the percentages are of those energies' mean size.", "method": "Plane-wave PAW DFT in our DFT code. rev-vdW-DF2 made the structures and vibrations, from starts that learned potentials proposed, and r²SCAN+rVV10, optB88-vdW and RPBE are single points on those structures. optB88-vdW is close kin to rev-vdW-DF2, so their agreement shows little. RPBE has no dispersion, so it binds large fragments too weakly, to the slab and to each other. A star marks what is adsorbed. Energies are electronic, with no zero-point energy unless they say so. PET-MAD ran with D3 dispersion. The slab is Mo66, with its lowest 30 atoms held, in a cell of 1.11 nm² by 25 Å, with a dipole correction. Its k-mesh is 2×2 shifted for structures and 3×3 for energies, which are extrapolated from a Gaussian smearing of 0.2 eV. Each energy had a search for lower electronic states. rev-vdW-DF2's also tested for a magnet, and the other methods have spin only where it found one. In a bond or a structure the slab's atoms are marked (s) and the layer's (l), and z is from the slab's highest atom under the layer alone. Atoms count as bonded within 1.22 times the sum of their covalent radii plus 0.1 Å, and hollows of different stacking aren't told apart. Wavenumbers are with the slab held still, so by the reduced mass the stretch of a bond to one of its atoms is too low, by up to about half where that atom is much the lighter. The layer is held still too, so the stretch of a heavy atom's bond to one of its light atoms can be several times too low. The layer's copies are spectators, and whatever the equation names is added to them. Every structure has that same count, which stay whole on the slab but are arranged anew, and its energy is taken against the layer alone, as its own search arranged it, which needn't be the lowest way. What is added can squeeze the spectators into the rest of a small cell, which can cost more than on a wide face at this coverage. Only a metal atom that is added, bare or in a complex, may bond to spectators, and not if one of its ligands is their like. Any other bond to one counts as another species, and so as another step. Whether such a layer would form, or last at a process's temperature, isn't tested here. Each reactant and product is at its lowest found, in a cell of its own with the whole layer. But MoO2Cl2* was sought by landing the free molecule, so a lower form may lie behind a barrier. A path may pass through such a form, and the values still count from the given one.", "the_layer_alone_in_rev-vdW-DF2": {"copies_by_their_bonds": {"N to 3 Mo": 6, "N to 4 Mo": 6, "N to 2 Mo": 2}}, "search": "The learned potential PET-MAD began 36 scans and 80 guesses with the bonds half made, tried tops in 112 further arrangements of the spectators, and refined the lowest. Another search began from a low pose of MoO2Cl2* that DFT had relaxed, and DFT also tried pulling that apart. DFT tried only the lowest few paths, and a lower one may exist. Moves between sites, of the spectators too, are taken to be faster than the step.", "known_errors": ["Against 15 barriers of small molecules on Ru, Rh, Ir and NiAl, derived from measurements (three are those of functionals that match molecular beams, one of them RPBE), the mean absolute error was 0.41 eV (46% of the mean size) in rev-vdW-DF2, 0.50 (55%) in r²SCAN+rVV10, 0.35 (39%) in optB88-vdW and 0.16 (18%) in RPBE. On average rev-vdW-DF2 put the 7 from the gas 0.56 eV (77%) too low, the 5 splittings on the surface 0.29 eV (31%) too low and the 3 recombinations 0.28 eV (22%) too high. In rev-vdW-DF2, 29 differences between them of over 0.2 eV (0.87 on average) were 58% off, and 86% had the right sign. So rev-vdW-DF2 missed our pass mark (0.2 eV and 25%, with differences under 50% off and 85% right in sign). RPBE met it. Trends between faces are barely tested. No measured case had a halogen, a precursor or a large ligand, or was on Mo or a silicide.", "In all 26 whole reactions that were checked against tabulated enthalpies (of metal halides, carbonyls and RuO₄), all four methods put the way from the gaseous precursor to the film too far uphill, by a mean 1.6 to 1.9 eV a molecule (47% to 57% of the mean size). Their spread doesn't show this error, and how it's shared among the steps is unknown.", "That check is of clean faces. Among spectators only two values were checked, water's binding among O on Ru and CO's barrier to burning among O on Rh (with 0.44 of a layer, against the measured 0.5), and the mean absolute error was 0.18 eV (20% of the mean size) in rev-vdW-DF2, 0.33 (37%) in r²SCAN+rVV10, 0.18 (21%) in optB88-vdW and 0.27 (30%) in RPBE. These are too few for a pass.", "A lower arrangement may exist. A fragment that is no step's reactant has seldom had such a start.", "Of 161 random states and tops on covered faces, a search twice as long from another seed found one lower by over 0.1 eV for 29 (18%), by 1.12 eV at most, and only a higher one for 25. It found one for 1 of the 2 that had none.", "In 14 random cases with no spin in the narrower cells, VASP's r²SCAN+rVV10 gave the saddles' heights over their two ends within 0.008 eV of this program's on average (1.0% of their mean size), and 0.04 eV at worst."], "outcome": "On the lowest proposed path DFT found no saddle, and its start relaxed straight to the products. The top is no stationary point: DFT relaxed it with its reacting coordinates held where PET-MAD's path was highest, and with springs on any other bond within the adsorbate that was about to part.", "top_above_the_reactants_eV": {"covered": {"rev-vdW-DF2": 0.69, "r²SCAN+rVV10": 0.65, "optB88-vdW": 0.64, "RPBE": 0.63, "range": "0.06 eV, 9% of their mean size (0.05 eV without RPBE)"}, "clean": {"rev-vdW-DF2": 0.28, "r²SCAN+rVV10": 0.25, "optB88-vdW": 0.29, "RPBE": 0.3}}, "top_above_the_free_molecule_eV": {"covered": {"rev-vdW-DF2": -2.78, "r²SCAN+rVV10": -3.3, "optB88-vdW": -2.87, "RPBE": -1.13, "range": "2.17 eV, 86% of their mean size (0.52 eV without RPBE)", "signs": "agree"}, "clean": {"rev-vdW-DF2": -5.89, "r²SCAN+rVV10": -6.57, "optB88-vdW": -5.8, "RPBE": -3.85}}, "entrance": "PET-MAD pressed the molecule through the layer onto the slab and lifted it off in several ways, and DFT relaxed only the highest point of the lowest one or two, with the height of its centre held and springs that keep its bonds from stretching far, which can raise it. A point whose layer then moved by over 0.8 Å is passed over, so the easiest way in may be lower. It lay 4.4 Å from the slab, and at -0.82 eV against the free molecule in rev-vdW-DF2. So no clear barrier over the gas was seen, but the potential may hide one further in.", "rates": {"about": "By transition-state theory, at kT/h over the highest in free energy of the top and the two sides, with no tunnelling, diffusion or count of equivalent paths. Where two fragments meet, a constant is per site, and is to be multiplied by both coverages. The adsorbate's atoms vibrate harmonically on a rigid slab, with imaginary modes and those under 50 cm⁻¹ raised to that, which understates the entropy of what is loosely bound. They leave out the layer's own vibrations and the entropy of its arrangements. The products apart have no energy here, so no rise to them is counted.", "°C": [200, 300, 400], "forward": {"rev-vdW-DF2_zero_point_change_to_the_top_eV": -0.01, "rev-vdW-DF2_prefactor_over_the_top_at_300_°C_per_s": "3.6e+12", "log10_rate_constant_per_s": {"rev-vdW-DF2": [5.3, 6.6, 7.5], "r²SCAN+rVV10": [5.8, 7.0, 7.8], "optB88-vdW": [5.8, 7.0, 7.8], "RPBE": [6.0, 7.1, 7.9], "range": [0.7, 0.5, 0.4], "range_without_RPBE": [0.5, 0.4, 0.3]}}, "from_the_gas": {"about": "Of an ideal gas that is trapped at every collision, and then either leaves or takes this step, on 15 sites a nm². It assumes a free way to where the path begins, which may be a ready hole in the layer, so the real chance may be orders of magnitude lower.", "collisions_per_site_and_s_at_10_Pa": [5700.0, 5200.0, 4800.0], "log10_chance_per_collision_if_the_way_in_is_free": {"rev-vdW-DF2": [0.0, 0.0, 0.0], "r²SCAN+rVV10": [0.0, 0.0, 0.0], "optB88-vdW": [0.0, 0.0, 0.0], "RPBE": [0.0, 0.0, 0.0], "range": [0.0, 0.0, 0.0], "range_without_RPBE": [0.0, 0.0, 0.0]}}}, "in_rev-vdW-DF2": {"apart": {"MoO2Cl2*": "Mo to 2 Mo; Cl to 2 Mo (×2)"}, "along_the_path": {"top": {"eV_against_the_top_on_the_structures_mesh": 0.0, "parting_Mo1–O5_Å": 2.52, "bonded": "Mo to 2 Mo; Cl to 2 Mo; O to 3 Mo"}, "after": {"eV_against_the_top_on_the_structures_mesh": -0.16, "parting_Mo1–O5_Å": 3.01, "bonded": "Mo to 2 Mo; Cl to 2 Mo; O to 4 Mo"}}, "at_the_top": {"bonds_to_the_slab_Å": {"Mo1–Mo(s)": [2.5, 2.76], "Cl3–Mo(s)": [2.49, 2.66], "O5–Mo(s)": [2.07, 2.11, 2.11]}, "own_bonds_Å": {"Mo1–Cl2": 2.39, "Mo1–Cl3": 2.86, "Mo1–O4": 1.69, "Mo1–O5": 2.52}, "bader_charge_e": -1.76, "bader_charges_e": {"Mo1": 1.34, "Cl2": -0.62, "Cl3": -0.58, "O4": -0.79, "O5": -1.1}, "work_function_eV": {"the_layer_alone": 3.3, "with_it": 4.33}, "wavenumbers_cm-1": "20 43 60 100 137 139 162 190 227 239 322 328 434 481 953", "to_the_nearest_spectators_Å": ["Cl2–H(l) 2.17", "O5–N(l) 2.75", "Mo1–N(l) 3.01"], "structure_Å": "Mo1 0.00 0.00 1.92; Cl2 1.68 1.29 3.02; Cl3 -2.28 1.72 2.07; O4 -0.85 -1.03 2.95; O5 1.47 0.23 -0.11; Mo(s) -1.83 0.53 -0.08; Mo(s) 0.13 -1.34 -0.18; Mo(s) -3.87 2.46 0.07; Mo(s) 2.41 -0.75 -1.72; Mo(s) 0.46 1.06 -1.76; H(l) 2.41 2.65 1.49; N(l) 3.60 -1.51 -0.22; N(l) -0.40 2.11 -0.19"}}, "doubts": ["Some of these results are doubtful; see the notes after them."], "notes_on_the_results": {"doubts": ["MoO2Cl2* is 0.14 eV higher in rev-vdW-DF2 in the lowest pose found with no bond past the usual limit.", "On PET-MAD 12 of 56 starts of MoO2Cl2* broke up, so it may split where it reaches the slab, as most of those starts put it in a ready hole in the layer. Its state is only the lowest that stayed whole.", "In rev-vdW-DF2 2 of 5 starts of MoO2Cl2* on the clean face didn't stay as they were. The lowest of those became MoO2Cl* + Cl*, 0.04 eV above the given state, which may be short-lived.", "On PET-MAD 71 of 112 starts of MoO2Cl2* on the clean face broke up, so it may split as it lands. Its state is only the lowest that stayed whole.", "Another path has a saddle in rev-vdW-DF2, at +0.24 eV from this top."]}, "run_times": ["a search for a fragment's layers with the learned potential PET-MAD (114 atoms): 2,376 s on 16 vCPUs (AMD EPYC).", "anneals by molecular dynamics, and relaxations with a learned potential, and not DFT (94 atoms): 99 s on one shared H100.", "relaxations with a learned potential, and not DFT (94 atoms): 1 s on one shared H100.", "rev-vdW-DF2 relaxation of a slab in our DFT code, 5 runs (94 atoms): 85 to 235 s each on 16 vCPUs (AMD EPYC, Intel Xeon).", "rev-vdW-DF2 single point on a slab in our DFT code, with a search for lower electronic states, 3 runs (94 to 99 atoms): 27 to 543 s each on 16 vCPUs (AMD EPYC, Intel Xeon).", "a search for a fragment's poses with the learned potential PET-MAD (71 atoms): 1,228 s on 16 vCPUs (AMD EPYC).", "a search for a step's saddles with the learned potential PET-MAD, 3 runs (71 to 99 atoms): 833 to 3,812 s each on 16 vCPUs (AMD EPYC, Intel Xeon).", "a search for a fragment's poses among spectators with the learned potential PET-MAD (99 atoms): 739 s on 16 vCPUs (Intel Xeon).", "rev-vdW-DF2 search for a saddle and its ends in our DFT code, with the learned potential PET-MAD choosing the steps, 3 runs (99 atoms): 925 to 20,655 s each on 16 vCPUs (Intel Xeon).", "r²SCAN+rVV10 single point on a slab in our DFT code, with a search for lower electronic states, 2 runs (94 to 99 atoms): 250 to 251 s each on 16 vCPUs (AMD EPYC, Intel Xeon).", "optB88-vdW single point on a slab in our DFT code, with a search for lower electronic states, 2 runs (94 to 99 atoms): 75 to 156 s each on 16 vCPUs (AMD EPYC, Intel Xeon).", "RPBE single point on a slab in our DFT code, with a search for lower electronic states, 2 runs (94 to 99 atoms): 61 to 79 s each on 16 vCPUs (AMD EPYC, Intel Xeon).", "rev-vdW-DF2 force constants of an adsorbate by finite differences in our DFT code (99 atoms): 845 s on 16 vCPUs (Intel Xeon)."]}